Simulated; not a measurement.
{"conductor": "MoSi2 (C11b)", "space_group": "I4/mmm (139)", "shape": "a free-standing (110) film", "atoms_in_the_bare_cut's_repeat": "Mo3Si6", "cover_on_the_upper_face": "F", "nominal_thickness_nm_at_r²SCAN's_lattice": 0.68, "series": ["The (110) films of MoSi2 (C11b), with F on the upper face", "Covers on the 0.68 nm (110) film of MoSi2 (C11b)"], "about": "The ballistic conductance counts the channels that are open along the current, with the atoms at rest. It's the most that this perfect periodic structure could pass, with ideal contacts, and isn't a resistivity: a real line conducts far less once it's longer than a mean free path, and roughness can scatter its surface's states most.", "method": "Plane-wave PAW DFT in VASP, in r²SCAN, PBEsol and RPBE, at 450 eV, with the datasets F, Si and Mo_pv, about 13 Å of vacuum and no dipole correction. The structure is r²SCAN's, and in PBEsol and RPBE it's scaled evenly to that method's own bulk volume, without being relaxed again. The self-consistent run, which gives the work function, has a Gaussian smearing of 0.06 eV, and k-points that span 60 Å or more. In its fixed potential we took the bands and their slopes at 208 k-points in r²SCAN. Our own script then continued each level linearly across its cell of that mesh, found the chemical potential at 300 K, and averaged the number of open channels over the electrons' energies. The bulk's values are calculated likewise, along the same direction. The nominal thickness is that of a layer that holds the conductor's atoms at the bulk's mean volume for an atom. The adsorption energy is over the bare film and half of a molecule of F2, at 0 K and with no zero-point energy, so a negative one binds. 1 fΩ m² is 10⁻¹⁵ Ω m², and one quantum is 77.5 µS.", "structure_found_by": "It's a flat cut through the crystal. It keeps r²SCAN's bulk lattice along its plane, in the shortest repeat. PBEsol relaxed all its atoms, both as cut and from a shaken start with no symmetry. The shaken one ended no lower, to within 5 meV, so r²SCAN then relaxed the other. Longer repeats and other packings weren't searched, so it needn't be the lowest form, and a real film might reconstruct or break up. One F atom in each repeat was then set on the upper face at 6 places in turn, and the whole film was shaken and relaxed in PBEsol. Those ended up to 0.21 eV apart, and r²SCAN relaxed the lowest, in any symmetry that it nearly had and that cost it no energy. It did the same for the next that was over 0.02 eV higher, and this is the lower of the two. Other coverages, other orders and starts beneath the face weren't tried. The cover has one atom in each repeat of the bare film, or 5.6 per nm². It's perfectly ordered, so it changes the bands but scatters nothing. Its atoms lie 4.5 Å apart, in rows that are 3.9 Å apart and run at 0° to [1-1-1] and 60° to [1-10]. r²SCAN's relaxation has 0.1 eV of smearing, and k-points that span 40 Å or more. With those it also tried a start with parallel moments and one with mixed signs. No moment of 0.1 μB stayed that lowers the cell by 3 meV, so the final runs start with no spin.", "tests": "Our sums gave free electrons' exact conductance within 1% in one, two and three dimensions, but they can miscount at a node or a small gap, usually upwards, unless the mesh there is very fine. Several metals' bulk conductances are within about 1% of those that a second code, our DFT code, gave by another method, and CoSi's and CuAl2's within 3%. A finer mesh moved most tested bulks' by at most about 1%. In seven films, of Cu, Ru, Mo, NiAl, MoP, CoSi and NbAs, a cutoff of 600 eV, 5 Å more vacuum, denser k-points or a finer mesh for the bands moved r²SCAN's conductance by at most 1.1%, its excess energy by 0.4% and its work function by 0.03 eV (0.7%). ", "lab_check": "The conductance hasn't been checked against measurements. The work functions missed our check, on 24 clean faces of ten elements, in films of 1.5 nm or more, against Derry, Kern and Worth's recommended values (as arXiv:1902.07811 quotes them). On average r²SCAN's were 0.28 eV (5.9%) off, PBEsol's 0.20 eV (4.2%) and RPBE's 0.41 eV (8.7%), mostly too low, where our mark was 5%. Their changes between faces were 38 to 43% off, against a mark of 35%, though about 89% had the right sign.", "results": {"r²SCAN": {"ballistic_conductance_along": {"[1-1-1]": {"in_quanta_of_2e2_over_h_per_nm_of_width": 4.19, "per_area_of_the_cross_section_per_fOhm_m2": 0.478, "the_bulk's_per_fOhm_m2": 0.135, "over_the_bulk's": 3.53, "over_the_bare_film's": 0.843, "quanta_with_the_chemical_potential_shifted_by_eV": {"-0.2": 7.17, "-0.1": 6.05, "+0.1": 3.79, "+0.2": 4.12}, "conductivity_over_the_bulk's_if_all_states_had_one_lifetime": 2.15}, "[1-10]": {"in_quanta_of_2e2_over_h_per_nm_of_width": 3.72, "per_area_of_the_cross_section_per_fOhm_m2": 0.425, "the_bulk's_per_fOhm_m2": 0.113, "over_the_bulk's": 3.77, "over_the_bare_film's": 0.651, "quanta_with_the_chemical_potential_shifted_by_eV": {"-0.2": 6.36, "-0.1": 5.19, "+0.1": 3.85, "+0.2": 4.1}, "conductivity_over_the_bulk's_if_all_states_had_one_lifetime": 2.67}}, "density_of_states_at_the_chemical_potential_per_eV_and_atom_of_the_conductor": 0.473, "the_bulk's_density_of_states": 0.0679, "mean_of_the_two_faces'_work_functions_eV": 4.87, "adsorption_energy_eV_per_atom": -3.71}, "PBEsol": {"lengths_scaled_by": 0.9975, "ballistic_conductance_along": {"[1-1-1]": {"in_quanta_of_2e2_over_h_per_nm_of_width": 4.84, "per_area_of_the_cross_section_per_fOhm_m2": 0.553, "the_bulk's_per_fOhm_m2": 0.156, "over_the_bulk's": 3.55, "over_the_bare_film's": 0.901, "quanta_with_the_chemical_potential_shifted_by_eV": {"-0.2": 7.26, "-0.1": 6.57, "+0.1": 4.12, "+0.2": 4.48}, "conductivity_over_the_bulk's_if_all_states_had_one_lifetime": 2.08}, "[1-10]": {"in_quanta_of_2e2_over_h_per_nm_of_width": 4.41, "per_area_of_the_cross_section_per_fOhm_m2": 0.504, "the_bulk's_per_fOhm_m2": 0.122, "over_the_bulk's": 4.15, "over_the_bare_film's": 0.775, "quanta_with_the_chemical_potential_shifted_by_eV": {"-0.2": 6.36, "-0.1": 5.82, "+0.1": 3.9, "+0.2": 4.26}, "conductivity_over_the_bulk's_if_all_states_had_one_lifetime": 2.75}}, "density_of_states_at_the_chemical_potential_per_eV_and_atom_of_the_conductor": 0.591, "the_bulk's_density_of_states": 0.0801, "mean_of_the_two_faces'_work_functions_eV": 4.92, "adsorption_energy_eV_per_atom": -3.56}, "RPBE": {"lengths_scaled_by": 1.0085, "ballistic_conductance_along": {"[1-1-1]": {"in_quanta_of_2e2_over_h_per_nm_of_width": 4.6, "per_area_of_the_cross_section_per_fOhm_m2": 0.52, "the_bulk's_per_fOhm_m2": 0.145, "over_the_bulk's": 3.58, "over_the_bare_film's": 0.859, "quanta_with_the_chemical_potential_shifted_by_eV": {"-0.2": 7.12, "-0.1": 6.47, "+0.1": 3.87, "+0.2": 4.2}, "conductivity_over_the_bulk's_if_all_states_had_one_lifetime": 2.1}, "[1-10]": {"in_quanta_of_2e2_over_h_per_nm_of_width": 4.3, "per_area_of_the_cross_section_per_fOhm_m2": 0.486, "the_bulk's_per_fOhm_m2": 0.116, "over_the_bulk's": 4.2, "over_the_bare_film's": 0.772, "quanta_with_the_chemical_potential_shifted_by_eV": {"-0.2": 6.24, "-0.1": 5.68, "+0.1": 3.97, "+0.2": 4.13}, "conductivity_over_the_bulk's_if_all_states_had_one_lifetime": 2.76}}, "density_of_states_at_the_chemical_potential_per_eV_and_atom_of_the_conductor": 0.614, "the_bulk's_density_of_states": 0.0802, "mean_of_the_two_faces'_work_functions_eV": 4.76, "adsorption_energy_eV_per_atom": -3.39}}, "agreement_on_the_conductance_per_area": {"[1-1-1]": {"range_across_methods_as_percent_of_their_mean": 14, "it_is": "above the bulk's in every method"}, "[1-10]": {"range_across_methods_as_percent_of_their_mean": 17, "it_is": "above the bulk's in every method"}}, "inside_the_film": {"about": "In r²SCAN. The shares of the conductance along [1-1-1] weigh each state by its projections on the atoms' spheres, which favour d orbitals.", "layers": 3, "spacings_of_the_top_layers_in_the_bulk_and_here_A": [[2.265, 2.287], [2.265, 2.215]], "the_cover": {"atoms_per_nm2": 5.6, "height_over_the_conductor's_highest_atom_A": 1.66, "bonds_within_1.25_times_its_shortest_A": {"Si": [1.66]}, "percent_of_the_conductance": 2.1}, "percent_of_the_conductance_by_layer_from_the_top": [["MoSi2", 47.0], ["MoSi2", 8.1], ["MoSi2", 42.8]]}, "structure_in_r²SCAN": {"repeat_A": [[4.5187, 0.0, 0.0], [2.2478, 3.9199, 0.0]], "currents'_directions": {"[1-1-1]": [1.0, 0.0, 0.0], "[1-10]": [0.501, -0.865, 0.0]}, "atoms_A": [["Si", 4.578, 2.674, 7.448], ["Si", 2.363, 1.391, 7.413], ["Mo", 0.089, 0.073, 7.443], ["Si", 1.202, 0.718, 9.664], ["Si", 5.755, 3.356, 9.653], ["Mo", 3.478, 2.036, 9.631], ["Si", 4.601, 2.687, 11.821], ["Si", 2.333, 1.373, 12.173], ["Mo", 0.08, 0.068, 11.815], ["F", 2.298, 1.353, 13.831]]}, "run_times": ["r²SCAN relaxation of a bulk crystal, in VASP, 2 runs (3 atoms): 66 to 120 s each on 16 vCPUs (AMD EPYC).", "r²SCAN bands of a bulk crystal, in VASP (3 atoms): 1,870 s on 32 vCPUs (AMD EPYC).", "PBEsol relaxation of a bulk crystal, in VASP, 2 runs (3 atoms): 22 to 82 s each on 16 vCPUs (AMD EPYC).", "PBEsol bands of a bulk crystal, in VASP (3 atoms): 636 s on 32 vCPUs (AMD EPYC).", "RPBE relaxation of a bulk crystal, in VASP, 2 runs (3 atoms): 21 to 88 s each on 16 vCPUs (AMD EPYC).", "RPBE bands of a bulk crystal, in VASP (3 atoms): 575 s on 32 vCPUs (AMD EPYC).", "PBEsol relaxation of a film, in VASP, 10 runs (9 to 10 atoms): 72 to 1,250 s each on 16 vCPUs (AMD EPYC, Intel Xeon).", "r²SCAN relaxation of a film, in VASP, 3 runs (9 to 10 atoms): 409 to 559 s each on 16 vCPUs (AMD EPYC, Intel Xeon).", "r²SCAN single point of a film, in VASP, 7 runs (9 to 10 atoms): 140 to 593 s each on 16 vCPUs (AMD EPYC, Intel Xeon).", "r²SCAN bands of a film, in VASP, 2 runs (9 to 10 atoms): 1,962 to 4,228 s each on 16 vCPUs (AMD EPYC, Intel Xeon).", "r²SCAN single point of a bulk crystal, in VASP (3 atoms): 159 s on 16 vCPUs (Intel Xeon).", "PBEsol bands of a film, in VASP, 2 runs (9 to 10 atoms): 914 to 1,379 s each on 16 vCPUs (AMD EPYC, Intel Xeon).", "PBEsol single point of a bulk crystal, in VASP (3 atoms): 127 s on 16 vCPUs (AMD EPYC).", "RPBE bands of a film, in VASP, 2 runs (9 to 10 atoms): 513 to 1,254 s each on 16 vCPUs (AMD EPYC, Intel Xeon).", "RPBE single point of a bulk crystal, in VASP (3 atoms): 90 s on 16 vCPUs (Intel Xeon).", "PBEsol relaxation of a film, in VASP, which ended unfinished, 2 runs (10 atoms): 1,065 to 1,770 s each on 16 vCPUs (AMD EPYC).", "r²SCAN relaxation of a molecule, in VASP, 2 runs (2 atoms): 22 to 31 s each on 16 vCPUs (AMD EPYC).", "r²SCAN single point of a molecule, in VASP (2 atoms): 42 s on 16 vCPUs (AMD EPYC).", "PBEsol single point of a film, in VASP (9 atoms): 121 s on 16 vCPUs (AMD EPYC).", "PBEsol relaxation of a molecule, in VASP, 2 runs (2 atoms): 6 to 47 s each on 16 vCPUs (AMD EPYC).", "PBEsol single point of a molecule, in VASP (2 atoms): 12 s on 16 vCPUs (AMD EPYC).", "RPBE single point of a film, in VASP (9 atoms): 97 s on 16 vCPUs (AMD EPYC).", "RPBE relaxation of a molecule, in VASP, 2 runs (2 atoms): 8 to 17 s each on 16 vCPUs (AMD EPYC).", "RPBE single point of a molecule, in VASP (2 atoms): 12 s on 16 vCPUs (AMD EPYC)."]}